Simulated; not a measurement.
{"formula": "Cs3TlSe3", "space_group": "C2/m", "property": "relaxed structure and formation energy", "method": {"name": "r²SCAN+rVV10", "program": "dft"}, "notes": ["A learned potential took the relaxation's first steps, and DFT finished it. No distortion of lower symmetry was looked for, except any that an order of spins or orbitals brings, so the crystal may be unstable against one.", "The values with spin–orbit coupling rest on a further run, with no atom moved. All the others leave it out.", "The hull is built from a list of measured and predicted phases of these elements, in the same method. Most of those were relaxed by a learned potential and then loosely by DFT, which in a few left the potential's cell as it was.", "Without spin–orbit coupling, which lowers free atoms of Tl, Pb, Bi and Po, the cohesive energy is too high.", "A label such as Cs1 counts that element's sites, in the structure's order.", "The formation energy is relative to bcc Cs, hcp Tl and trigonal Se.", "The gap in r²SCAN+rVV10 is typically 20 to 30% too narrow, by our tests."], "structure": {"cell": {"a": 9.723, "b": 14.216, "c": 8.593, "beta": 102.34}, "sites": [["Cs", "4g", 0, 0.1699, 0], ["Cs", "4h", 0, 0.2453, 0.5], ["Cs", "4i", 0.3903, 0, 0.1509], ["Tl", "4i", 0.1757, 0, 0.6564], ["Se", "4i", 0.1052, 0, 0.3315], ["Se", "8j", 0.2009, 0.3476, 0.2142]], "relaxed_in": "r²SCAN+rVV10", "before_relaxation": {"source": "a calculated one from the Open Quantum Materials Database", "space_group": "C2/m", "cell": {"a": 9.837, "b": 14.85, "c": 8.645, "beta": 102.09}, "sites": [["Cs", "4g", 0, 0.1759, 0], ["Cs", "4h", 0, 0.2384, 0.5], ["Cs", "4i", 0.39, 0, 0.1524], ["Tl", "4i", 0.1783, 0, 0.6521], ["Se", "4i", 0.0999, 0, 0.3252], ["Se", "8j", 0.198, 0.352, 0.219]]}}, "values": {"formation_energy_eV_per_atom": -1.119, "energy_above_hull_meV_per_atom": 6, "cohesive_energy_eV_per_atom": 2.95, "band_gap_eV": 1.89, "gap_is_direct": false, "least_direct_gap_eV": 1.94, "density_g_per_cm3": 4.81, "volume_Å3_per_atom": 41.44, "magnetic_order": "none", "formation_energy_with_spin_orbit_eV_per_atom": -1.119, "band_gap_with_spin_orbit_eV": 1.85, "least_direct_gap_with_spin_orbit_eV": 1.86, "dimensions_of_bonding": 3, "is_polar": false, "nearest_neighbours_Å": {"Tl–Se": 2.61, "Cs–Se": 3.45}, "neighbours": {"Cs1": "6 Se (2 at 3.47, 2 at 3.71 and 2 at 3.77 Å)", "Cs2": "6 Se (2 at 3.63, 2 at 3.74 and 2 at 3.99 Å) and 2 Tl at 3.99 Å", "Cs3": "5 Se (1 at 3.45, 2 at 3.66 and 2 at 3.76 Å) and 1 Cs at 3.69 Å", "Tl": "4 Se (2 at 2.61, 1 at 2.73 and 1 at 2.75 Å) [TlSe₄ tetrahedron, angles 90 to 115°]", "Se1": "2 Tl at 2.73 and 2.75 Å (90° apart) and 5 Cs (1 at 3.45, 2 at 3.71 and 2 at 3.99 Å)", "Se2": "1 Tl at 2.61 Å and 6 Cs at 3.47 to 3.77 Å"}, "shortest_distances_of_other_pairs_Å": {"Tl–Tl": 3.87}, "lowest_mixture_of_other_formulas": [{"formula": "Cs4Tl2Se5", "space_group": "P-1", "share_of_atoms": 0.524, "formation_energy_eV_per_atom": -1.005, "structure_is_by_analogy": true}, {"formula": "Cs9Tl2Se7", "space_group": "P1", "share_of_atoms": 0.429, "formation_energy_eV_per_atom": -1.185, "structure_is_by_analogy": true}, {"formula": "Cs2Se2", "space_group": "Pbam", "share_of_atoms": 0.048, "formation_energy_eV_per_atom": -1.179, "structure_is_by_analogy": true}], "energy_above_that_mixture_meV_per_atom": -29}, "notes_on_the_results": {"notes": ["Through its 4 Se, Tl shares an edge with 1 Tl. That count leaves out Cs.", "The crystal lies 6 meV per atom above another structure of this formula, one built by analogy with a form of Cs₃GaSe₃, in space group P2_1/c. That structure has a formation energy of −1.125 eV per atom and 39.7 Å³ per atom, and is listed with 28 atoms in its primitive cell. On its own mesh of k-points, that structure's gap is 1.9 eV in r²SCAN+rVV10.", "The relaxed crystal is itself among the listed phases, one from OQMD.", "No moments survive from a start with parallel spins.", "The band gap is indirect, from the zone-boundary point k = (0.5, 0.5, −0.5) to Γ. The least direct gap lies at Γ. Here k is in the reciprocal axes of the conventional cell."], "on_the_method": {"known_error": "On compounds with a large volume per atom in our tests, it missed measured formation enthalpies by 0.06 eV per atom and volumes by 1.7% on average. Its competing phases and elements may have used any of our builds. Put on one zero, their energies agreed within 0.13 meV per atom in nine of ten, but about one magnetic run in fifty ended in another state."}}, "run_times": {"relaxation_and_ground_state": ["The learned potential PET-MAD, first guess at the structure, which DFT may not use (14 atoms): 15 s on 4 vCPUs (AMD EPYC).", "r²SCAN+rVV10 single point, 2 runs (14 atoms): 11 s (12 k-points) and 43 s (16 k-points, spin-polarised) on 4 vCPUs (Intel Xeon).", "r²SCAN+rVV10 relaxation, 2 runs (14 atoms): 17 s (16 k-points, 7 steps) and 22 s (80 k-points, 2 steps) on 16 vCPUs (Intel Xeon).", "r²SCAN+rVV10 single point with band energies, 2 runs (14 atoms, 16 k-points): 21 s (bands at 36 k-points) and 22 s (bands at 48 k-points) on 16 vCPUs (Intel Xeon).", "r²SCAN+rVV10+SOC single point with band energies (14 atoms, 12 k-points, bands at 11 k-points): 22 s on 16 vCPUs (AMD EPYC).", "Together these used 32 vCPU-minutes."]}}